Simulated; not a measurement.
{"formula": "Y2Ti2O5S2", "space_group": "I4/mmm", "property": "electric field gradients and quadrupole couplings", "method": {"name": "r²SCAN", "program": "dft", "known_error": "In our tests on 74 crystals, 83 quadrupole couplings of various elements lay typically 10% from the measured ones, and within 25% four times in five, though small ones can be far off."}, "notes": ["The gradients are for atoms at rest. Vzz is the tensor's principal value of largest size. A coupling is the size of eQVzz/h, for the isotope's tabulated quadrupole moment Q (Stone, IAEA, INDC(NDS)-0833, 2021). A site's number counts its element's sites in the structure's order.", "The remaining notes are on the crystal's structure and ground state.", "The gap in r²SCAN is typically 20 to 30% too narrow, by our tests."], "values": {"sites": {"Y": {"Vzz_1e21_V_per_m2": 2.75, "asymmetry": 0.0}, "Ti": {"Vzz_1e21_V_per_m2": 2.88, "asymmetry": 0.0, "Vzz_axis": "along c (towards a neighbouring O)", "isotope": "49Ti", "quadrupole_coupling_size_MHz": 17.2, "highest_NQR_line_MHz": 3.69}, "O1": {"Vzz_1e21_V_per_m2": 1.85, "asymmetry": 0.0, "isotope": "17O", "quadrupole_coupling_size_MHz": 1.14, "highest_NQR_line_MHz": 0.343}, "O2": {"Vzz_1e21_V_per_m2": 3.06, "asymmetry": 0.24, "isotope": "17O", "quadrupole_coupling_size_MHz": 1.89, "highest_NQR_line_MHz": 0.561}, "S": {"Vzz_1e21_V_per_m2": 0.65, "asymmetry": 0.0, "isotope": "33S", "quadrupole_coupling_size_MHz": 1.09, "highest_NQR_line_MHz": 0.546}}}, "structure": {"cell": {"a": 3.77, "c": 22.965}, "sites": [["Y", "4e", 0, 0, 0.3339], ["Ti", "4e", 0, 0, 0.0783], ["O", "2a", 0, 0, 0], ["O", "8g", 0, 0.5, 0.0991], ["S", "4e", 0, 0, 0.2047]], "relaxed_in": "r²SCAN", "starting_structure": "a calculated one from the Materials Project"}, "ground_state": {"method": "r²SCAN", "program": "dft", "energy_above_hull_meV_per_atom": 0, "magnetic_order": "none"}, "run_times": {"this_property": ["r²SCAN single point with electric field gradients (11 atoms, 256 k-points): 11 s on 4 vCPUs (AMD EPYC)."]}}